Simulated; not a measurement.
{"formula": "AuAs2", "space_group": "Pa-3", "property": "Bader charges", "method": {"name": "r²SCAN, with Bader's analysis of the density", "program": "our DFT code", "known_error": "In our tests on over 100 crystals, our DFT code's and VASP's mean charges of an element differed by 0.01 e in the median, and by about 0.3 e at most, in perchlorates, where our DFT code's match a calculation with all the electrons."}, "notes": ["A Bader charge is not an oxidation state: in a salt it's usually smaller, and in an alloy it also counts how the atoms share the space.", "Our own script averages the atoms' charges, and gives any maximum of the density on a bond between two like atoms of a non-metal or metalloid to those atoms.", "Electrons between the atoms, as in an electride, count as an atom's unless the density has a maximum there.", "The values leave out spin–orbit coupling."], "caution": "The crystal's structure or ground state is in some doubt; see the notes after the results.", "structure": {"cell": {"a": 6.253}, "sites": [["Au", "4a", 0, 0, 0], ["As", "8c", 0.3875, 0.3875, 0.3875]], "relaxed_in": "r²SCAN", "starting_structure": "a calculated one from the Alexandria database"}, "values": {"mean_charges_e": {"Au": -0.24, "As": 0.12}, "mean_basin_volumes_Å3": {"Au": 21.0, "As": 20.1}}, "ground_state": {"method": "r²SCAN", "program": "our DFT code", "energy_above_hull_meV_per_atom": 41, "magnetic_order": "none"}, "notes_on_the_results": {"notes": ["The remaining notes are on the crystal's structure and ground state.", "Another structure of this formula, one built by analogy with a form of AuGeAs, in space group C2/c, lies 36 meV per atom below the crystal."]}, "run_times": {"this_property": ["Our DFT code, r²SCAN single point with Bader charges (12 atoms, 432 k-points): 77 s on 4 vCPUs (Intel Xeon)."]}}